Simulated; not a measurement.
{"series": "H going under Mo(110)", "what_changes": "the coverage", "about": "These values are gathered from the members' own records, and the series may have further members that aren't given here. A pair of members is compared in the methods that have both. The methods disagree on it if two put it in opposite orders, each by more than any stated margin, and it's otherwise too close to tell if one is within that margin. Signs are counted likewise. A percentage is null where the mean size is within the margin. Agreement between methods doesn't show that they're right.", "quantities": [{"quantity": "the shallow state's energy over that on the face, in eV", "methods_and_checks": ["Plane-wave PAW DFT in VASP 6.6.1, with its usual datasets at 450 eV. rev-vdW-DF2 made the structures, from the proposals of the learned potential PET-MAD. RPBE, BEEF-vdW and r²SCAN+rVV10 are single points on those, with all lengths scaled to each one's own lattice. The face is an ideal one, in a small cell with no other defect, and energies are electronic unless they say otherwise. The shallow zone is the first 2 to 3 Å under the face, and the deep one the next as many. The values are for one atom going under, while any others stay on the face. Our check against measurements, mostly quoted ones, had only lone atoms in pure metals, with no halogen and only two on a lattice site. It added the interstitials' zero-point energies. For the deepest H's energy against the enthalpy of solution in the bulk, in 14 cases (H), rev-vdW-DF2 was off by a mean 0.11 eV (24% of their mean size), and by 21% in the changes between them, which met our mark. The first figure is 42% in RPBE, 52% in BEEF-vdW and 23% in r²SCAN+rVV10. For the face's state against the deepest, beside the enthalpy of segregation, in 15 cases (C, S, Si and H), rev-vdW-DF2 was off by a mean 0.29 eV (23% of their mean size), and by 56% in the changes between them, which missed our mark. The first figure is 25% in RPBE, 25% in BEEF-vdW and 30% in r²SCAN+rVV10. Those on a lattice site were off by 0.70 eV (50%) and 0.75 eV (79%), against measurements that we had marked beforehand as weak. For the barriers against measured ones, most of which are of diffusion in the bulk and were set beside the inner hop's, in 15 cases (C, H, N and O), rev-vdW-DF2 was off by a mean 0.24 eV (18% of their mean size), and by 34% in the changes between them, which missed our mark. The first figure is 17% in RPBE, 19% in BEEF-vdW and 19% in r²SCAN+rVV10."], "members": [{"member": "1.8 on each nm²", "rev-vdW-DF2": 1.44, "RPBE": 1.42, "BEEF-vdW": 1.46, "r²SCAN+rVV10": 1.5}, {"member": "10.7 on each nm²", "note": "The top before the shallow state is mainly a motion of other atoms than the one that goes in, so its prefactors are rough.", "rev-vdW-DF2": 1.05, "RPBE": 1.04, "BEEF-vdW": 1.06, "r²SCAN+rVV10": 1.11}, {"member": "14.3 on each nm²", "note": "The top before the shallow state is mainly a motion of other atoms than the one that goes in, so its prefactors are rough.", "rev-vdW-DF2": 1.05, "RPBE": 1.05, "BEEF-vdW": 1.07, "r²SCAN+rVV10": 1.11}], "agreement": {"margin": 0.05, "all methods": {"on_each_member's_sign": {"agree": 3, "disagree": 0}, "on_each_pair's_order": {"agree": 2, "disagree": 0, "too_close_to_tell": 1}}, "RPBE against rev-vdW-DF2": {"on_each_member's_sign": {"agree": 3, "disagree": 0}, "on_each_pair's_order": {"agree": 2, "disagree": 0, "too_close_to_tell": 1}, "mean_difference": -0.01, "mean_absolute_difference_as_percent_of_the_mean_size": 0.8, "mean_absolute_difference_in_changes_between_members_as_percent_of_their_mean_size": 5.1}, "BEEF-vdW against rev-vdW-DF2": {"on_each_member's_sign": {"agree": 3, "disagree": 0}, "on_each_pair's_order": {"agree": 2, "disagree": 0, "too_close_to_tell": 1}, "mean_difference": 0.0167, "mean_absolute_difference_as_percent_of_the_mean_size": 1.4, "mean_absolute_difference_in_changes_between_members_as_percent_of_their_mean_size": 2.6}, "r²SCAN+rVV10 against rev-vdW-DF2": {"on_each_member's_sign": {"agree": 3, "disagree": 0}, "on_each_pair's_order": {"agree": 2, "disagree": 0, "too_close_to_tell": 1}, "mean_difference": 0.06, "mean_absolute_difference_as_percent_of_the_mean_size": 5.1, "mean_absolute_difference_in_changes_between_members_as_percent_of_their_mean_size": 0.0}}}, {"quantity": "the deep state's energy over that on the face, in eV", "methods_and_checks": ["Plane-wave PAW DFT in VASP 6.6.1, with its usual datasets at 450 eV. rev-vdW-DF2 made the structures, from the proposals of the learned potential PET-MAD. RPBE, BEEF-vdW and r²SCAN+rVV10 are single points on those, with all lengths scaled to each one's own lattice. The face is an ideal one, in a small cell with no other defect, and energies are electronic unless they say otherwise. The shallow zone is the first 2 to 3 Å under the face, and the deep one the next as many. The values are for one atom going under, while any others stay on the face. Our check against measurements, mostly quoted ones, had only lone atoms in pure metals, with no halogen and only two on a lattice site. It added the interstitials' zero-point energies. For the deepest H's energy against the enthalpy of solution in the bulk, in 14 cases (H), rev-vdW-DF2 was off by a mean 0.11 eV (24% of their mean size), and by 21% in the changes between them, which met our mark. The first figure is 42% in RPBE, 52% in BEEF-vdW and 23% in r²SCAN+rVV10. For the face's state against the deepest, beside the enthalpy of segregation, in 15 cases (C, S, Si and H), rev-vdW-DF2 was off by a mean 0.29 eV (23% of their mean size), and by 56% in the changes between them, which missed our mark. The first figure is 25% in RPBE, 25% in BEEF-vdW and 30% in r²SCAN+rVV10. Those on a lattice site were off by 0.70 eV (50%) and 0.75 eV (79%), against measurements that we had marked beforehand as weak. For the barriers against measured ones, most of which are of diffusion in the bulk and were set beside the inner hop's, in 15 cases (C, H, N and O), rev-vdW-DF2 was off by a mean 0.24 eV (18% of their mean size), and by 34% in the changes between them, which missed our mark. The first figure is 17% in RPBE, 19% in BEEF-vdW and 19% in r²SCAN+rVV10."], "members": [{"member": "1.8 on each nm²", "rev-vdW-DF2": 1.33, "RPBE": 1.3, "BEEF-vdW": 1.33, "r²SCAN+rVV10": 1.39}, {"member": "10.7 on each nm²", "note": "The top before the shallow state is mainly a motion of other atoms than the one that goes in, so its prefactors are rough.", "rev-vdW-DF2": 1.24, "RPBE": 1.22, "BEEF-vdW": 1.25, "r²SCAN+rVV10": 1.3}, {"member": "14.3 on each nm²", "note": "The top before the shallow state is mainly a motion of other atoms than the one that goes in, so its prefactors are rough.", "rev-vdW-DF2": 1.23, "RPBE": 1.2, "BEEF-vdW": 1.23, "r²SCAN+rVV10": 1.27}], "agreement": {"margin": 0.05, "all methods": {"on_each_member's_sign": {"agree": 3, "disagree": 0}, "on_each_pair's_order": {"agree": 2, "disagree": 0, "too_close_to_tell": 1}}, "RPBE against rev-vdW-DF2": {"on_each_member's_sign": {"agree": 3, "disagree": 0}, "on_each_pair's_order": {"agree": 2, "disagree": 0, "too_close_to_tell": 1}, "mean_difference": -0.0267, "mean_absolute_difference_as_percent_of_the_mean_size": 2.1, "mean_absolute_difference_in_changes_between_members_as_percent_of_their_mean_size": 10.0}, "BEEF-vdW against rev-vdW-DF2": {"on_each_member's_sign": {"agree": 3, "disagree": 0}, "on_each_pair's_order": {"agree": 2, "disagree": 0, "too_close_to_tell": 1}, "mean_difference": 0.00333, "mean_absolute_difference_as_percent_of_the_mean_size": 0.3, "mean_absolute_difference_in_changes_between_members_as_percent_of_their_mean_size": 10.0}, "r²SCAN+rVV10 against rev-vdW-DF2": {"on_each_member's_sign": {"agree": 3, "disagree": 0}, "on_each_pair's_order": {"agree": 2, "disagree": 0, "too_close_to_tell": 1}, "mean_difference": 0.0533, "mean_absolute_difference_as_percent_of_the_mean_size": 4.2, "mean_absolute_difference_in_changes_between_members_as_percent_of_their_mean_size": 20.0}}}, {"quantity": "the barrier from the face to the shallow state, in eV", "methods_and_checks": ["Plane-wave PAW DFT in VASP 6.6.1, with its usual datasets at 450 eV. rev-vdW-DF2 made the structures, from the proposals of the learned potential PET-MAD. RPBE, BEEF-vdW and r²SCAN+rVV10 are single points on those, with all lengths scaled to each one's own lattice. The face is an ideal one, in a small cell with no other defect, and energies are electronic unless they say otherwise. The shallow zone is the first 2 to 3 Å under the face, and the deep one the next as many. The values are for one atom going under, while any others stay on the face. Our check against measurements, mostly quoted ones, had only lone atoms in pure metals, with no halogen and only two on a lattice site. It added the interstitials' zero-point energies. For the deepest H's energy against the enthalpy of solution in the bulk, in 14 cases (H), rev-vdW-DF2 was off by a mean 0.11 eV (24% of their mean size), and by 21% in the changes between them, which met our mark. The first figure is 42% in RPBE, 52% in BEEF-vdW and 23% in r²SCAN+rVV10. For the face's state against the deepest, beside the enthalpy of segregation, in 15 cases (C, S, Si and H), rev-vdW-DF2 was off by a mean 0.29 eV (23% of their mean size), and by 56% in the changes between them, which missed our mark. The first figure is 25% in RPBE, 25% in BEEF-vdW and 30% in r²SCAN+rVV10. Those on a lattice site were off by 0.70 eV (50%) and 0.75 eV (79%), against measurements that we had marked beforehand as weak. For the barriers against measured ones, most of which are of diffusion in the bulk and were set beside the inner hop's, in 15 cases (C, H, N and O), rev-vdW-DF2 was off by a mean 0.24 eV (18% of their mean size), and by 34% in the changes between them, which missed our mark. The first figure is 17% in RPBE, 19% in BEEF-vdW and 19% in r²SCAN+rVV10."], "members": [{"member": "1.8 on each nm²", "rev-vdW-DF2": 1.46, "RPBE": 1.44, "BEEF-vdW": 1.48, "r²SCAN+rVV10": 1.53}, {"member": "10.7 on each nm²", "note": "The top before the shallow state is mainly a motion of other atoms than the one that goes in, so its prefactors are rough.", "rev-vdW-DF2": 1.08, "RPBE": 1.06, "BEEF-vdW": 1.08, "r²SCAN+rVV10": 1.15}, {"member": "14.3 on each nm²", "note": "The top before the shallow state is mainly a motion of other atoms than the one that goes in, so its prefactors are rough.", "rev-vdW-DF2": 1.16, "RPBE": 1.14, "BEEF-vdW": 1.17, "r²SCAN+rVV10": 1.25}], "agreement": {"margin": 0.05, "all methods": {"on_each_member's_sign": {"agree": 3, "disagree": 0}, "on_each_pair's_order": {"agree": 3, "disagree": 0}}, "RPBE against rev-vdW-DF2": {"on_each_member's_sign": {"agree": 3, "disagree": 0}, "on_each_pair's_order": {"agree": 3, "disagree": 0}, "mean_difference": -0.02, "mean_absolute_difference_as_percent_of_the_mean_size": 1.6, "mean_absolute_difference_in_changes_between_members_as_percent_of_their_mean_size": 0.0}, "BEEF-vdW against rev-vdW-DF2": {"on_each_member's_sign": {"agree": 3, "disagree": 0}, "on_each_pair's_order": {"agree": 3, "disagree": 0}, "mean_difference": 0.01, "mean_absolute_difference_as_percent_of_the_mean_size": 0.8, "mean_absolute_difference_in_changes_between_members_as_percent_of_their_mean_size": 5.3}, "r²SCAN+rVV10 against rev-vdW-DF2": {"on_each_member's_sign": {"agree": 3, "disagree": 0}, "on_each_pair's_order": {"agree": 3, "disagree": 0}, "mean_difference": 0.0767, "mean_absolute_difference_as_percent_of_the_mean_size": 6.2, "mean_absolute_difference_in_changes_between_members_as_percent_of_their_mean_size": 5.3}}}, {"quantity": "the barrier from the shallow state to the deep state, in eV", "methods_and_checks": ["Plane-wave PAW DFT in VASP 6.6.1, with its usual datasets at 450 eV. rev-vdW-DF2 made the structures, from the proposals of the learned potential PET-MAD. RPBE, BEEF-vdW and r²SCAN+rVV10 are single points on those, with all lengths scaled to each one's own lattice. The face is an ideal one, in a small cell with no other defect, and energies are electronic unless they say otherwise. The shallow zone is the first 2 to 3 Å under the face, and the deep one the next as many. The values are for one atom going under, while any others stay on the face. Our check against measurements, mostly quoted ones, had only lone atoms in pure metals, with no halogen and only two on a lattice site. It added the interstitials' zero-point energies. For the deepest H's energy against the enthalpy of solution in the bulk, in 14 cases (H), rev-vdW-DF2 was off by a mean 0.11 eV (24% of their mean size), and by 21% in the changes between them, which met our mark. The first figure is 42% in RPBE, 52% in BEEF-vdW and 23% in r²SCAN+rVV10. For the face's state against the deepest, beside the enthalpy of segregation, in 15 cases (C, S, Si and H), rev-vdW-DF2 was off by a mean 0.29 eV (23% of their mean size), and by 56% in the changes between them, which missed our mark. The first figure is 25% in RPBE, 25% in BEEF-vdW and 30% in r²SCAN+rVV10. Those on a lattice site were off by 0.70 eV (50%) and 0.75 eV (79%), against measurements that we had marked beforehand as weak. For the barriers against measured ones, most of which are of diffusion in the bulk and were set beside the inner hop's, in 15 cases (C, H, N and O), rev-vdW-DF2 was off by a mean 0.24 eV (18% of their mean size), and by 34% in the changes between them, which missed our mark. The first figure is 17% in RPBE, 19% in BEEF-vdW and 19% in r²SCAN+rVV10."], "members": [{"member": "1.8 on each nm²", "rev-vdW-DF2": 0.25, "RPBE": 0.24, "BEEF-vdW": 0.23, "r²SCAN+rVV10": 0.26}, {"member": "14.3 on each nm²", "note": "The top before the shallow state is mainly a motion of other atoms than the one that goes in, so its prefactors are rough.", "rev-vdW-DF2": 0.44, "RPBE": 0.42, "BEEF-vdW": 0.44, "r²SCAN+rVV10": 0.46}], "agreement": {"margin": 0.05, "all methods": {"on_each_member's_sign": {"agree": 2, "disagree": 0}, "on_each_pair's_order": {"agree": 1, "disagree": 0}}, "RPBE against rev-vdW-DF2": {"on_each_member's_sign": {"agree": 2, "disagree": 0}, "on_each_pair's_order": {"agree": 1, "disagree": 0}, "mean_difference": -0.015, "mean_absolute_difference_as_percent_of_the_mean_size": 4.3, "mean_absolute_difference_in_changes_between_members_as_percent_of_their_mean_size": 5.3}, "BEEF-vdW against rev-vdW-DF2": {"on_each_member's_sign": {"agree": 2, "disagree": 0}, "on_each_pair's_order": {"agree": 1, "disagree": 0}, "mean_difference": -0.01, "mean_absolute_difference_as_percent_of_the_mean_size": 2.9, "mean_absolute_difference_in_changes_between_members_as_percent_of_their_mean_size": 10.5}, "r²SCAN+rVV10 against rev-vdW-DF2": {"on_each_member's_sign": {"agree": 2, "disagree": 0}, "on_each_pair's_order": {"agree": 1, "disagree": 0}, "mean_difference": 0.015, "mean_absolute_difference_as_percent_of_the_mean_size": 4.3, "mean_absolute_difference_in_changes_between_members_as_percent_of_their_mean_size": 5.3}}}]}